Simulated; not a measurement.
{"formula": "CsPbBrF2", "space_group": "Cmcm", "property": "electric field gradients and quadrupole couplings", "method": {"name": "r²SCAN", "program": "dft", "known_error": "In our tests on 74 crystals, 83 quadrupole couplings of various elements lay typically 10% from the measured ones, and within 25% four times in five, though small ones can be far off."}, "notes": ["The gradients are for atoms at rest. Vzz is the tensor's principal value of largest size. A coupling is the size of eQVzz/h, for the isotope's tabulated quadrupole moment Q (Stone, IAEA, INDC(NDS)-0833, 2021).", "Spin–orbit coupling is left out, which can move the gradients at and beside Pb. In our tests it moved some heavy elements' by next to nothing, and Bi's in Bi₂Se₃ by over half.", "We haven't compared a gradient at Pb with measurement, so the known error doesn't cover it.", "The remaining notes are on the crystal's structure and ground state.", "Without spin–orbit coupling, the gap in r²SCAN of a halide of Tl or Pb is typically about 10% too narrow.", "With spin–orbit coupling a gap in r²SCAN is usually too narrow, so it needn't be nearer the real one than the gap without."], "values": {"sites": {"Cs": {"Vzz_1e21_V_per_m2": -5.76, "asymmetry": 0.29, "isotope": "133Cs", "quadrupole_coupling_size_MHz": 0.477, "highest_NQR_line_MHz": 0.101}, "Pb": {"Vzz_1e21_V_per_m2": 14.3, "asymmetry": 0.57}, "Br": {"Vzz_1e21_V_per_m2": -1.81, "asymmetry": 0.59, "Vzz_axis": "along a", "isotope": "79Br", "quadrupole_coupling_size_MHz": 13.5, "highest_NQR_line_MHz": 7.13}, "F": {"Vzz_1e21_V_per_m2": 5.39, "asymmetry": 0.78}}}, "structure": {"cell": {"a": 6.722, "b": 14.092, "c": 5.816}, "sites": [["Cs", "4c", 0, 0.1195, 0.25], ["Pb", "4c", 0, 0.411, 0.25], ["Br", "4c", 0, 0.7327, 0.25], ["F", "8e", 0.3005, 0, 0]], "relaxed_in": "r²SCAN", "starting_structure": "a calculated one from the Open Quantum Materials Database"}, "ground_state": {"method": "r²SCAN", "program": "dft", "energy_above_hull_meV_per_atom": 25, "magnetic_order": "none"}, "notes_on_the_results": {"notes": ["By Löwdin's projections, Br's p orbital along the axis of Vzz holds 1.84 electrons, and the two across it 1.82 each on average. These counts move charge from anions to cations, so they compare only between sites with like neighbours, and to about 0.03 electron. In our tests an imbalance of under 0.2 electron followed the gradient poorly."]}, "run_times": {"this_property": ["r²SCAN single point with electric field gradients (10 atoms, 160 k-points): 15 s on 4 vCPUs (Intel Xeon).", "r²SCAN single point (10 atoms, 160 k-points): 29 s on 4 vCPUs (Intel Xeon).", "Together these used 2.9 vCPU-minutes."]}}